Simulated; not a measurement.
{"material": "PtSn₄ on 6H-SiC(000-1)", "family": "contacts to silicon carbide", "design": {"semiconductor": "6H-SiC", "face": "(000-1)", "contact": "PtSn4"}, "name": "PtSn₄ on 6H-SiC(000-1)", "semiconductor": "6H-SiC", "semiconductor_face": "(000-1)", "contact": "PtSn4", "contact_structure": "relaxed from COD 1522862", "contact_space_group": "Ccce", "spin": "none, so any magnetic order is left out", "terminating_element": null, "segregated_element": null, "method": "Periodic cells of alternating semiconductor and contact, each with two interfaces and its own orientation of the contact, which takes the strain. The learned potential PET-MAD chose each cell's endings and arrangement. Our DFT code then relaxed all but the semiconductor's middle in r²SCAN (PAW, 480 eV). A barrier joins r²SCAN's Fermi level to the bulk's HSE06 band edges through the electrostatic potential in that middle, with spin–orbit coupling in the valence edge. It is the named face's, and the interface energy is the mean of that face's and the opposite one's. The interface energy is against the bulk semiconductor and the strained contact, whose strain energy is the learned potential's, at the chemical potentials given, which are in the middle of any range that is left free, and against the pure element for any added atoms. That with no reservoir has each cell at the potentials that favour it least, of those that the two crystals allow. A relaxation has settled once its forces are under 0.12 eV/Å and the next step promises under 0.03 eV, or once they are under 0.35 eV/Å and two steps have gained under 0.03 eV.", "check_against_measurements": {"summary": "This method failed its comparison with measurements on such contacts. Against 8 published barriers of cleanly laid or reacted contacts on bare 6H-SiC, it was 0.39 eV off (root mean square), and 0.18 eV too high on average. Seven more, on oxygen-covered 3C-SiC, were 0.71 eV too low. Over all 15, the difference between two contacts was 0.51 eV off, which is worse than the 0.41 eV of predicting none, and had the right sign in only 12 of 23 pairs that differ by 0.2 eV or more. Most compounds, and interface energies, are unchecked. The calculated gaps are 0.11 to 0.14 eV under the measured ones in Hara's thesis (Kyoto University). So these values are this method's, and aren't known to be a real contact's.", "properties": {}}, "notes": ["with one cell, the barrier is that of the arrangement found, and another search could give a different one", "on this polar face the barrier is rough, as the potential's slope in the semiconductor's middle is followed in a straight line to the face", "every interface is clean and at 0 K; the search lets the outer 3 to 4 Å of each crystal mix, which for a reactive metal can take up most or all of the contact, as that may be only 11 Å thick", "the search is short and can miss the lowest arrangement, and the barriers have no image lowering or band bending", "the k-mesh is shifted to leave out the zone's centre, so states at a band's very edge aren't sampled; a negative barrier means that the Fermi level lies in the band, and its size is rough", "VASP supplied the band edges' small steps from the k-mesh to the true extrema, and the spin–orbit shift", "the search could add or remove outer atoms, so the element that meets the contact needn't be the one that usually ends this face"], "electron_barrier_eV": 2.17, "hole_barrier_eV": 0.73, "hse06_band_gap_eV": 2.91, "interface_energy_J_per_m2": 1.61, "interface_energy_with_no_reservoir_J_per_m2": 1.81, "values_are": "means over the cells", "cells_without_a_result": 0, "barrier_standard_error_eV": 0.27, "barrier_standard_error_is": "from the 0.27 eV by which such a contact's cells usually scatter", "chemical_potentials_against_the_elements_eV": {"Si": -0.36, "C": -0.36, "Pt": -0.8, "Sn": -0.2}, "cells": [{"contact_face": "(130)", "contact_strains_percent": [-4.4, -5.5], "area_angstrom2": 65.6, "formula": "C72Pt10Si72Sn32", "electron_barrier_eV": 2.17, "hole_barrier_eV": 0.73, "interface_energy_J_per_m2": 1.61, "rough_electron_barrier_at_the_opposite_face_eV": 1.15, "k_mesh": [4, 4, 1], "largest_force_eV_per_angstrom": 0.042, "relaxation_settled": true, "thickest_mixed_layer_angstrom": 0.0, "contact_atoms": 42, "contact_atoms_over_3.6_angstrom_from_the_semiconductors": 27, "structure_from_the_learned_potential": {"lattice_angstrom": [[6.153, 0.0, 0.0], [0.0, 10.658, 0.0], [2.548, -1.428, 37.877]], "species": ["Sn", "Sn", "Pt", "Sn", "Sn", "Sn", "Pt", "Sn", "Sn", "Sn", "Pt", "Si", "Si", "Si", "Si", "Si", "Si", "Si", "Si", "C", "C", "C", "C", "C", "C", "C", "C", "Si", "Si", "Si", "Si", "Si", "Si", "Si", "Si", "C", "C", "C", "C", "C", "C", "C", "C", "Si", "Si", "Si", "Si", "Si", "Si", "Si", "Si", "C", "C", "C", "C", "C", "C", "C", "C", "Si", "Si", "Si", "Si", "Si", "Si", "Si", "Si", "C", "C", "C", "C", "C", "C", "C", "C", "Si", "Si", "Si", "Si", "Si", "Si", "Si", "Si", "C", "C", "C", "C", "C", "C", "C", "C", "Si", "Si", "Si", "Si", "Si", "Si", "Si", "Si", "C", "C", "C", "C", "C", "C", "C", "C", "Si", "Si", "Si", "Si", "Si", "Si", "Si", "Si", "C", "C", "C", "C", "C", "C", "C", "C", "Si", "Si", "Si", "Si", "Si", "Si", "Si", "Si", "C", "C", "C", "C", "C", "C", "C", "C", "Si", "Si", "Si", "Si", "Si", "Si", "Si", "Si", "C", "C", "C", "C", "C", "C", "C", "C", "Sn", "Sn", "Pt", "Sn", "Sn", "Pt", "Sn", "Sn", "Pt", "Sn", "Sn", "Sn", "Sn", "Pt", "Sn", "Sn", "Sn", "Sn", "Pt", "Sn", "Sn", "Sn", "Sn", "Pt", "Sn", "Sn", "Sn", "Sn", "Pt", "Sn", "Sn"], "cartesian_positions_angstrom": [[5.691, 8.973, -15.506], [2.695, 9.957, -14.928], [1.646, 7.387, -14.856], [4.504, 4.834, -14.05], [1.576, 4.796, -13.922], [0.526, 1.086, -13.57], [4.722, 9.87, -13.038], [3.702, 1.808, -13.023], [3.646, 7.39, -12.977], [0.665, 8.293, -12.58], [6.02, 3.446, -12.27], [4.617, 9.805, -10.533], [3.084, 1.778, -10.437], [1.513, 9.728, -10.422], [3.091, 7.09, -10.406], [1.434, 4.383, -10.392], [4.708, 4.374, -10.372], [0.01, 7.132, -10.347], [6.141, 1.887, -10.357], [1.526, 0.893, -9.862], [3.066, 3.564, -9.846], [4.633, 6.185, -9.811], [1.54, 6.194, -9.806], [3.085, 8.886, -9.809], [4.625, 0.911, -9.806], [6.115, 8.906, -9.724], [0.006, 3.558, -9.522], [3.08, 8.884, -7.909], [1.538, 0.888, -7.908], [4.616, 0.895, -7.895], [3.076, 3.552, -7.895], [1.541, 6.214, -7.883], [4.622, 6.212, -7.882], [6.139, 8.894, -7.865], [6.156, 3.555, -7.721], [3.077, 10.659, -7.285], [3.08, 5.325, -7.271], [1.54, 7.996, -7.277], [4.606, 7.989, -7.263], [0.0, 0.015, -7.261], [1.562, 2.65, -7.234], [4.594, 2.659, -7.229], [0.006, 5.353, -7.218], [6.156, 5.345, -5.33], [1.541, 7.996, -5.365], [0.002, 0.006, -5.356], [1.552, 2.656, -5.338], [3.079, 5.328, -5.356], [4.612, 7.993, -5.358], [3.076, 10.656, -5.368], [4.603, 2.659, -5.337], [4.611, 6.22, -4.72], [6.154, 8.882, -4.733], [4.612, 0.884, -4.724], [6.155, 3.552, -4.726], [1.546, 6.223, -4.722], [3.076, 8.884, -4.731], [1.542, 0.883, -4.722], [3.077, 3.557, -4.715], [4.615, 6.217, -2.831], [6.153, 8.882, -2.831], [4.615, 0.888, -2.831], [6.153, 3.553, -2.831], [1.538, 6.217, -2.831], [3.077, 8.882, -2.831], [1.538, 0.888, -2.831], [3.077, 3.553, -2.831], [3.077, 7.105, -2.204], [4.615, 9.77, -2.204], [3.077, 1.776, -2.204], [4.615, 4.441, -2.204], [6.153, 7.105, -2.204], [1.538, 9.77, -2.204], [6.153, 1.776, -2.204], [1.538, 4.441, -2.204], [3.077, 7.105, -0.317], [4.615, 9.77, -0.317], [3.077, 1.776, -0.317], [4.615, 4.441, -0.317], [6.153, 7.105, -0.317], [1.538, 9.77, -0.317], [6.153, 1.776, -0.317], [1.538, 4.441, -0.317], [6.153, 5.329, 0.307], [1.538, 7.993, 0.307], [0.0, 0.0, 0.307], [1.538, 2.664, 0.307], [3.077, 5.329, 0.307], [4.615, 7.993, 0.307], [3.077, 10.658, 0.307], [4.615, 2.664, 0.307], [6.153, 5.329, 2.2], [1.538, 7.993, 2.2], [0.0, 0.0, 2.2], [1.538, 2.664, 2.2], [3.077, 5.329, 2.2], [4.615, 7.993, 2.2], [3.077, 10.658, 2.2], [4.615, 2.664, 2.2], [3.077, 7.105, 2.831], [4.615, 9.77, 2.831], [3.077, 1.776, 2.831], [4.615, 4.441, 2.831], [6.153, 7.105, 2.831], [1.538, 9.77, 2.831], [6.153, 1.776, 2.831], [1.538, 4.441, 2.831], [3.077, 7.104, 4.726], [4.614, 9.766, 4.725], [3.076, 1.774, 4.723], [4.614, 4.439, 4.723], [6.154, 7.105, 4.726], [1.537, 9.767, 4.725], [6.152, 1.774, 4.723], [1.539, 4.439, 4.723], [4.617, 6.215, 5.348], [6.153, 8.88, 5.354], [4.613, 0.884, 5.343], [6.153, 3.553, 5.343], [1.538, 6.214, 5.349], [3.075, 8.88, 5.351], [1.537, 0.885, 5.343], [3.076, 3.551, 5.346], [0.001, 3.549, 7.239], [1.535, 0.881, 7.24], [4.612, 0.879, 7.24], [4.619, 6.216, 7.246], [1.54, 6.214, 7.248], [3.078, 3.546, 7.244], [3.073, 8.882, 7.253], [-0.002, 8.882, 7.258], [4.621, 2.653, 7.84], [1.534, 2.656, 7.842], [-0.003, 0.005, 7.864], [3.072, 0.002, 7.869], [4.609, 7.989, 7.862], [3.082, 5.329, 7.859], [1.538, 7.985, 7.868], [0.003, 5.325, 7.875], [4.621, 2.638, 9.74], [1.532, 2.644, 9.744], [3.097, 5.318, 9.765], [4.606, 7.996, 9.772], [1.539, 7.993, 9.78], [6.146, 0.022, 9.788], [3.067, 0.015, 9.796], [0.003, 5.316, 9.797], [3.081, 3.534, 10.268], [6.147, 8.887, 10.307], [-0.001, 3.541, 10.351], [3.067, 8.881, 10.362], [4.604, 0.886, 10.41], [1.551, 6.201, 10.381], [4.63, 6.216, 10.386], [1.529, 0.894, 10.416], [3.092, 3.248, 12.436], [6.127, 9.1, 12.499], [4.56, 0.867, 12.614], [6.118, 3.175, 12.554], [3.023, 9.232, 12.589], [1.512, 0.957, 12.628], [1.781, 6.085, 12.6], [4.634, 6.398, 12.652], [0.092, 5.162, 14.373], [6.027, 0.575, 14.835], [2.953, 1.416, 14.934], [2.251, 7.553, 15.381], [5.483, 8.274, 15.839], [4.218, 5.922, 16.289], [5.204, 3.42, 16.198], [2.124, 4.203, 16.065], [3.261, 10.088, 17.079], [6.298, 0.367, 17.79], [1.154, 8.528, 17.935], [6.241, 5.993, 18.153], [3.115, 6.745, 18.58], [2.152, 2.386, 18.652], [5.202, 3.091, 19.332], [4.131, 0.541, 19.44], [5.212, 8.639, 19.816], [2.107, 9.562, 20.291], [3.165, 4.821, 20.804], [6.213, 5.617, 21.223], [1.129, 3.123, 21.128], [6.097, 0.74, 21.558], [3.124, 1.439, 21.889]]}, "structure_relaxed_in_r2scan": {"lattice_angstrom": [[6.153, 0.0, 0.0], [0.0, 10.658, 0.0], [2.758, -1.59, 37.802]], "species": ["Sn", "Sn", "Pt", "Sn", "Sn", "Sn", "Pt", "Sn", "Sn", "Sn", "Pt", "Si", "Si", "Si", "Si", "Si", "Si", "Si", "Si", "C", "C", "C", "C", "C", "C", "C", "C", "Si", "Si", "Si", "Si", "Si", "Si", "Si", "Si", "C", "C", "C", "C", "C", "C", "C", "C", "Si", "Si", "Si", "Si", "Si", "Si", "Si", "Si", "C", "C", "C", "C", "C", "C", "C", "C", "Si", "Si", "Si", "Si", "Si", "Si", "Si", "Si", "C", "C", "C", "C", "C", "C", "C", "C", "Si", "Si", "Si", "Si", "Si", "Si", "Si", "Si", "C", "C", "C", "C", "C", "C", "C", "C", "Si", "Si", "Si", "Si", "Si", "Si", "Si", "Si", "C", "C", "C", "C", "C", "C", "C", "C", "Si", "Si", "Si", "Si", "Si", "Si", "Si", "Si", "C", "C", "C", "C", "C", "C", "C", "C", "Si", "Si", "Si", "Si", "Si", "Si", "Si", "Si", "C", "C", "C", "C", "C", "C", "C", "C", "Si", "Si", "Si", "Si", "Si", "Si", "Si", "Si", "C", "C", "C", "C", "C", "C", "C", "C", "Sn", "Sn", "Pt", "Sn", "Sn", "Pt", "Sn", "Sn", "Pt", "Sn", "Sn", "Sn", "Sn", "Pt", "Sn", "Sn", "Sn", "Sn", "Pt", "Sn", "Sn", "Sn", "Sn", "Pt", "Sn", "Sn", "Sn", "Sn", "Pt", "Sn", "Sn"], "cartesian_positions_angstrom": [[5.669, 9.021, -15.496], [2.693, 9.99, -14.93], [1.613, 7.432, -14.857], [4.483, 4.839, -14.05], [1.557, 4.82, -13.892], [0.462, 1.147, -13.647], [4.686, 9.879, -13.012], [3.674, 1.84, -12.99], [3.625, 7.378, -12.988], [0.654, 8.307, -12.564], [6.021, 3.451, -12.297], [4.61, 9.809, -10.522], [3.083, 1.785, -10.423], [1.509, 9.714, -10.408], [3.089, 7.088, -10.408], [1.428, 4.372, -10.405], [4.715, 4.363, -10.379], [0.009, 7.123, -10.353], [6.131, 1.897, -10.38], [1.518, 0.887, -9.883], [3.068, 3.564, -9.841], [4.633, 6.179, -9.814], [1.539, 6.184, -9.813], [3.088, 8.882, -9.807], [4.62, 0.909, -9.802], [6.106, 8.902, -9.728], [0.008, 3.552, -9.511], [3.081, 8.88, -7.907], [1.534, 0.886, -7.912], [4.615, 0.893, -7.897], [3.076, 3.554, -7.895], [1.54, 6.208, -7.888], [4.624, 6.204, -7.882], [6.133, 8.889, -7.868], [6.156, 3.552, -7.722], [3.073, 10.654, -7.285], [3.078, 5.324, -7.263], [1.536, 7.992, -7.278], [4.604, 7.981, -7.258], [-0.001, 0.009, -7.262], [1.562, 2.646, -7.231], [4.593, 2.654, -7.225], [0.006, 5.348, -7.211], [6.155, 5.344, -5.331], [1.539, 7.994, -5.367], [0.0, 0.005, -5.36], [1.552, 2.65, -5.34], [3.078, 5.325, -5.354], [4.61, 7.991, -5.359], [3.074, 10.654, -5.37], [4.601, 2.655, -5.339], [4.61, 6.22, -4.718], [6.152, 8.884, -4.734], [4.611, 0.881, -4.724], [6.154, 3.551, -4.728], [1.545, 6.222, -4.722], [3.074, 8.882, -4.732], [1.541, 0.88, -4.721], [3.075, 3.554, -4.714], [4.615, 6.217, -2.831], [6.153, 8.882, -2.831], [4.615, 0.888, -2.831], [6.153, 3.553, -2.831], [1.538, 6.217, -2.831], [3.077, 8.882, -2.831], [1.538, 0.888, -2.831], [3.077, 3.553, -2.831], [3.077, 7.105, -2.204], [4.615, 9.77, -2.204], [3.077, 1.776, -2.204], [4.615, 4.441, -2.204], [6.153, 7.105, -2.204], [1.538, 9.77, -2.204], [6.153, 1.776, -2.204], [1.538, 4.441, -2.204], [3.077, 7.105, -0.317], [4.615, 9.77, -0.317], [3.077, 1.776, -0.317], [4.615, 4.441, -0.317], [6.153, 7.105, -0.317], [1.538, 9.77, -0.317], [6.153, 1.776, -0.317], [1.538, 4.441, -0.317], [6.153, 5.329, 0.307], [1.538, 7.993, 0.307], [0.0, 0.0, 0.307], [1.538, 2.664, 0.307], [3.077, 5.329, 0.307], [4.615, 7.993, 0.307], [3.077, 10.658, 0.307], [4.615, 2.664, 0.307], [6.153, 5.329, 2.2], [1.538, 7.993, 2.2], [0.0, 0.0, 2.2], [1.538, 2.664, 2.2], [3.077, 5.329, 2.2], [4.615, 7.993, 2.2], [3.077, 10.658, 2.2], [4.615, 2.664, 2.2], [3.077, 7.105, 2.831], [4.615, 9.77, 2.831], [3.077, 1.776, 2.831], [4.615, 4.441, 2.831], [6.153, 7.105, 2.831], [1.538, 9.77, 2.831], [6.153, 1.776, 2.831], [1.538, 4.441, 2.831], [3.075, 7.107, 4.725], [4.613, 9.769, 4.724], [3.075, 1.776, 4.723], [4.613, 4.443, 4.722], [6.151, 7.108, 4.725], [1.536, 9.769, 4.724], [6.152, 1.777, 4.722], [1.537, 4.442, 4.722], [4.613, 6.218, 5.346], [6.15, 8.882, 5.353], [4.613, 0.886, 5.34], [6.151, 3.555, 5.341], [1.535, 6.217, 5.346], [3.074, 8.882, 5.349], [1.536, 0.886, 5.343], [3.074, 3.554, 5.343], [-0.004, 3.552, 7.232], [1.534, 0.883, 7.235], [4.611, 0.883, 7.233], [4.614, 6.219, 7.239], [1.533, 6.218, 7.24], [3.074, 3.55, 7.236], [3.072, 8.886, 7.245], [-0.007, 8.885, 7.25], [4.614, 2.656, 7.838], [1.531, 2.658, 7.839], [-0.005, 0.005, 7.862], [3.072, 0.002, 7.864], [4.606, 7.989, 7.869], [3.076, 5.332, 7.854], [1.533, 7.993, 7.859], [-0.004, 5.327, 7.865], [4.611, 2.649, 9.735], [1.534, 2.649, 9.737], [3.086, 5.323, 9.755], [4.603, 7.996, 9.778], [1.531, 8.01, 9.759], [6.144, 0.022, 9.779], [3.07, 0.018, 9.778], [-0.008, 5.324, 9.776], [3.071, 3.544, 10.287], [6.139, 8.896, 10.333], [-0.005, 3.55, 10.33], [3.064, 8.889, 10.36], [4.605, 0.895, 10.387], [1.537, 6.22, 10.347], [4.619, 6.213, 10.395], [1.532, 0.895, 10.391], [3.091, 3.346, 12.455], [6.115, 9.09, 12.527], [4.576, 0.916, 12.583], [6.171, 3.189, 12.494], [3.031, 9.239, 12.562], [1.519, 0.923, 12.597], [1.659, 6.324, 12.524], [4.549, 6.271, 12.654], [0.163, 5.142, 14.316], [6.074, 0.751, 14.807], [3.021, 1.39, 14.862], [2.36, 7.568, 15.28], [5.65, 8.307, 15.809], [4.353, 5.975, 16.175], [5.366, 3.435, 16.186], [2.297, 4.177, 16.002], [3.382, 10.091, 17.004], [6.512, 0.323, 17.692], [1.31, 8.485, 17.918], [6.398, 5.94, 18.029], [3.256, 6.688, 18.496], [2.396, 2.361, 18.559], [5.418, 2.999, 19.233], [4.382, 0.429, 19.34], [5.408, 8.542, 19.798], [2.342, 9.469, 20.249], [3.282, 4.786, 20.71], [6.337, 5.479, 21.082], [1.308, 2.998, 21.038], [6.294, 0.632, 21.581], [3.313, 1.324, 21.766]]}}], "notes_on_the_results": {"notes": ["the search could add or remove atoms at the chemical potentials given, as if from a reservoir, and the interface energy includes what that gained; had the two crystals been their only source, with pure elements left over, the same cells would give 1.81 J/m², or less if those elements reacted in turn"]}, "run_times": ["structure search with the learned potential PET-MAD (186 atoms): 1,089 s on 16 vCPUs (AMD EPYC).", "r²SCAN relaxation in our DFT code (186 atoms): 681 s on 16 vCPUs (Intel Xeon).", "r²SCAN single point in our DFT code (186 atoms): 1,397 s on 16 vCPUs (Intel Xeon)."]}